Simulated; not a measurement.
{"series": "A free film of a compound in the phase polar orthorhombic (Pca2₁) with (111) faces, 6 layers of cations thick, at its crystal's own lattice, bare", "what_changes": "the compound", "about": "These values are gathered from the members' own records, and the series may have further members that aren't given here. A pair of members is compared in the methods that have both. The methods disagree on it if two put it in opposite orders, each by more than any stated margin, and it's otherwise too close to tell if one is within that margin. Signs are counted likewise. A percentage is null where the mean size is within the margin. Agreement between methods doesn't show that they're right.", "quantities": [{"quantity": "the film's energy over the compound's usual crystal, in meV per cation", "methods_and_checks": ["Single points, in VASP unless another code is named, on r²SCAN+rVV10 structures that the learned potential PET-MAD searched, at 0 K with static nuclei. One-shot HSE06 is HSE06's energy and levels on r²SCAN+rVV10's orbitals, without self-consistency. r²SCAN+rVV10's bare surface energies, as means over Wulff shapes, against 17 measured on oxides, nearly all by calorimetry on powders: 28% off on average (our mark is 25%), and 7 are too large in size; the changes between them are 79% off (mark 50%), and 37 of 49 go the right way. This missed our marks. The measurements disagree too: monoclinic ZrO2 has 3.45 J/m² by its heat of solution (Radha et al., 2009), and 1.93 by that of adsorbing water (Drazin and Castro, 2015). r²SCAN+rVV10's shifts of the outer atoms, against 18 from diffraction on TiO2, Al2O3, MgO and ZnO: 64% off on average (our mark is 40%), and 12 are too large in size; 16 of 18 have the right sign. This missed our marks. A search with twice the effort, from another seed, found a lower form, by over 0.02 J/m², in 0 of 40 bare films that keep their phase. The largest gain was 0.00 J/m², or 0% of their mean surface energy. The records give the forms so found, but a film with no such start may have missed as much."], "members": [{"member": "HfO2", "note": "Its faces have over 11 μC/cm² of uncancelled charge.", "r²SCAN+rVV10": 466.0, "r²SCAN": 420.9, "PBEsol": 400.8, "LDA": 447.8, "one-shot HSE06": 396.6}, {"member": "ZrO2", "note": "Its faces have over 11 μC/cm² of uncancelled charge.", "r²SCAN+rVV10": 420.1, "r²SCAN": 377.3, "PBEsol": 366.3, "LDA": 412.5, "one-shot HSE06": 364.7}, {"member": "Hf0.5Zr0.5O2", "note": "Its faces have over 11 μC/cm² of uncancelled charge.", "r²SCAN+rVV10": 438.6, "r²SCAN": 395.3, "PBEsol": 381.0, "LDA": 425.8, "one-shot HSE06": 378.2}], "agreement": {"margin": 3.0, "all methods": {"on_each_member's_sign": {"agree": 3, "disagree": 0}, "on_each_pair's_order": {"agree": 3, "disagree": 0}}, "r²SCAN against r²SCAN+rVV10": {"on_each_member's_sign": {"agree": 3, "disagree": 0}, "on_each_pair's_order": {"agree": 3, "disagree": 0}, "mean_difference": -43.7, "mean_absolute_difference_as_percent_of_the_mean_size": 9.9, "mean_absolute_difference_in_changes_between_members_as_percent_of_their_mean_size": 5.0}, "PBEsol against r²SCAN+rVV10": {"on_each_member's_sign": {"agree": 3, "disagree": 0}, "on_each_pair's_order": {"agree": 3, "disagree": 0}, "mean_difference": -58.9, "mean_absolute_difference_as_percent_of_the_mean_size": 13.3, "mean_absolute_difference_in_changes_between_members_as_percent_of_their_mean_size": 24.8}, "LDA against r²SCAN+rVV10": {"on_each_member's_sign": {"agree": 3, "disagree": 0}, "on_each_pair's_order": {"agree": 3, "disagree": 0}, "mean_difference": -12.9, "mean_absolute_difference_as_percent_of_the_mean_size": 2.9, "mean_absolute_difference_in_changes_between_members_as_percent_of_their_mean_size": 23.1}, "one-shot HSE06 against r²SCAN+rVV10": {"on_each_member's_sign": {"agree": 3, "disagree": 0}, "on_each_pair's_order": {"agree": 3, "disagree": 0}, "mean_difference": -61.7, "mean_absolute_difference_as_percent_of_the_mean_size": 14.0, "mean_absolute_difference_in_changes_between_members_as_percent_of_their_mean_size": 30.5}}}, {"quantity": "the film's gap, in eV", "methods_and_checks": ["Single points, in VASP unless another code is named, on r²SCAN+rVV10 structures that the learned potential PET-MAD searched, at 0 K with static nuclei. One-shot HSE06 is HSE06's energy and levels on r²SCAN+rVV10's orbitals, without self-consistency. The crystals' ionisation energies in HSE06, one-shot or self-consistent, against 9 from photoemission on oxides and GaN: 7% off on average (our mark is 10%), and 3 are too large in size; the changes between them are 71% off (mark 50%), and 24 of 27 go the right way. This missed our marks. A search with twice the effort, from another seed, found a lower form, by over 0.02 J/m², in 0 of 40 bare films that keep their phase. The largest gain was 0.00 J/m², or 0% of their mean surface energy. The records give the forms so found, but a film with no such start may have missed as much. One-shot gaps are wider than self-consistent ones by 10% in TiO2, 32% in CeO2, and within 5% of them in our other compounds that had both."], "members": [{"member": "HfO2", "note": "Its faces have over 11 μC/cm² of uncancelled charge.", "r²SCAN+rVV10": 2.34, "one-shot HSE06": 3.51}, {"member": "ZrO2", "note": "Its faces have over 11 μC/cm² of uncancelled charge.", "r²SCAN+rVV10": 2.5, "one-shot HSE06": 3.71}, {"member": "Hf0.5Zr0.5O2", "note": "Its faces have over 11 μC/cm² of uncancelled charge.", "r²SCAN+rVV10": 2.41, "one-shot HSE06": 3.61}], "agreement": {"margin": 0.05, "one-shot HSE06 against r²SCAN+rVV10": {"on_each_member's_sign": {"agree": 3, "disagree": 0}, "on_each_pair's_order": {"agree": 3, "disagree": 0}, "mean_difference": 1.19, "mean_absolute_difference_as_percent_of_the_mean_size": 49.4, "mean_absolute_difference_in_changes_between_members_as_percent_of_their_mean_size": 25.0}}}, {"quantity": "the vacuum's level beside the polarisation's negative face, over that beside its positive one, in eV", "methods_and_checks": ["Single points, in VASP unless another code is named, on r²SCAN+rVV10 structures that the learned potential PET-MAD searched, at 0 K with static nuclei. One-shot HSE06 is HSE06's energy and levels on r²SCAN+rVV10's orbitals, without self-consistency. It hasn't been checked against measurements. A search with twice the effort, from another seed, found a lower form, by over 0.02 J/m², in 0 of 40 bare films that keep their phase. The largest gain was 0.00 J/m², or 0% of their mean surface energy. The records give the forms so found, but a film with no such start may have missed as much."], "members": [{"member": "HfO2", "note": "Its faces have over 11 μC/cm² of uncancelled charge.", "r²SCAN+rVV10": 2.71, "r²SCAN": 2.72, "PBEsol": 2.47, "LDA": 2.46}, {"member": "ZrO2", "note": "Its faces have over 11 μC/cm² of uncancelled charge.", "r²SCAN+rVV10": 1.84, "r²SCAN": 1.84, "PBEsol": 1.65, "LDA": 1.68}, {"member": "Hf0.5Zr0.5O2", "note": "Its faces have over 11 μC/cm² of uncancelled charge.", "r²SCAN+rVV10": 2.31, "r²SCAN": 2.31, "PBEsol": 2.08, "LDA": 2.11}], "agreement": {"margin": 0.05, "all methods": {"on_each_member's_sign": {"agree": 3, "disagree": 0}, "on_each_pair's_order": {"agree": 3, "disagree": 0}}, "r²SCAN against r²SCAN+rVV10": {"on_each_member's_sign": {"agree": 3, "disagree": 0}, "on_each_pair's_order": {"agree": 3, "disagree": 0}, "mean_difference": 0.00333, "mean_absolute_difference_as_percent_of_the_mean_size": 0.1, "mean_absolute_difference_in_changes_between_members_as_percent_of_their_mean_size": 1.1}, "PBEsol against r²SCAN+rVV10": {"on_each_member's_sign": {"agree": 3, "disagree": 0}, "on_each_pair's_order": {"agree": 3, "disagree": 0}, "mean_difference": -0.22, "mean_absolute_difference_as_percent_of_the_mean_size": 9.6, "mean_absolute_difference_in_changes_between_members_as_percent_of_their_mean_size": 5.7}, "LDA against r²SCAN+rVV10": {"on_each_member's_sign": {"agree": 3, "disagree": 0}, "on_each_pair's_order": {"agree": 3, "disagree": 0}, "mean_difference": -0.203, "mean_absolute_difference_as_percent_of_the_mean_size": 8.9, "mean_absolute_difference_in_changes_between_members_as_percent_of_their_mean_size": 10.3}}}, {"quantity": "the polar shift in the film's middle, as a percentage of the crystal's", "methods_and_checks": ["Single points, in VASP unless another code is named, on r²SCAN+rVV10 structures that the learned potential PET-MAD searched, at 0 K with static nuclei. One-shot HSE06 is HSE06's energy and levels on r²SCAN+rVV10's orbitals, without self-consistency. It hasn't been checked against measurements. A search with twice the effort, from another seed, found a lower form, by over 0.02 J/m², in 0 of 40 bare films that keep their phase. The largest gain was 0.00 J/m², or 0% of their mean surface energy. The records give the forms so found, but a film with no such start may have missed as much."], "members": [{"member": "HfO2", "note": "Its faces have over 11 μC/cm² of uncancelled charge.", "r²SCAN+rVV10": 74.0}, {"member": "ZrO2", "note": "Its faces have over 11 μC/cm² of uncancelled charge.", "r²SCAN+rVV10": 73.0}, {"member": "Hf0.5Zr0.5O2", "note": "Its faces have over 11 μC/cm² of uncancelled charge.", "r²SCAN+rVV10": 75.0}]}]}